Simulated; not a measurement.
{"formula": "Sr2Rh3PdSn4", "space_group": "P-4m2", "property": "Bader charges", "method": {"name": "r²SCAN, with Bader's analysis of the density", "program": "our DFT code", "known_error": "In our tests on over 100 crystals, our DFT code's and VASP's mean charges of an element differed by 0.01 e in the median, and by about 0.3 e at most, in perchlorates, where our DFT code's match a calculation with all the electrons."}, "notes": ["Sites are numbered by element in the order of the structure's list, and are given only where an element's atoms differ by 0.05 e or more.", "A Bader charge is not an oxidation state: in a salt it's usually smaller, and in an alloy it also counts how the atoms share the space.", "Our own script averages the atoms' charges, and gives any maximum of the density on a bond between two like atoms of a non-metal or metalloid to those atoms.", "Electrons between the atoms, as in an electride, count as an atom's unless the density has a maximum there.", "The values leave out spin–orbit coupling."], "structure": {"cell": {"a": 4.645, "c": 10.436}, "sites": [["Sr", "2g", 0, 0.5, 0.2439], ["Rh", "1a", 0, 0, 0], ["Rh", "2g", 0, 0.5, 0.6263], ["Pd", "1b", 0.5, 0.5, 0], ["Sn", "1c", 0.5, 0.5, 0.5], ["Sn", "1d", 0, 0, 0.5], ["Sn", "2g", 0, 0.5, 0.8768]], "relaxed_in": "r²SCAN", "starting_structure": "a calculated one from the Alexandria database"}, "values": {"mean_charges_e": {"Sr": 1.42, "Rh": -1.01, "Pd": -0.74, "Sn": 0.23}, "charges_of_unlike_sites_e": {"Rh1": -0.84, "Rh2": -1.1}, "mean_basin_volumes_Å3": {"Sr": 19.0, "Rh": 24.4, "Pd": 22.5, "Sn": 22.9}}, "ground_state": {"method": "r²SCAN", "program": "our DFT code", "energy_above_hull_meV_per_atom": 15, "magnetic_order": "none"}, "run_times": {"this_property": ["Our DFT code, r²SCAN single point with Bader charges (10 atoms, 384 k-points): 46 s on 4 vCPUs (AMD EPYC)."]}}